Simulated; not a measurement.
{"formula": "SrHf4S8", "space_group": "C2/m", "property": "optical response and colour of a metal", "method": {"name": "r²SCAN+rVV10", "program": "dft", "known_error": "In our tests on 21 metals, its reflectance near 633 nm missed the measured one by 4 percentage points in the median, but by 19 to 28 in copper, TiN and AuAl₂, and in an earlier test by 38 in VN."}, "notes": ["The spectrum is that of independent particles, without local fields or spin–orbit coupling. The free electrons' damping isn't calculated, but taken as 0.1 eV. The transitions between bands are smeared by 0.1 eV, and their lifetimes, which would smooth peaks and dips, are left out.", "A reflectance is a flat surface's at normal incidence, and the colour is that of its mirror reflection in daylight. They and ε are means over polarisations. The film is free-standing and has that mean ε, and the sunlight is AM1.5G. The sphere is far smaller than the wavelength, and a value for a range is a mean over photon energy.", "The lowest plasmon is taken as the first energy at which ε₁ rises through zero with an ε₂ under 2, or under 5 if that zero is sharp. The strongest peak of energy loss can lie far higher."], "values": {"unscreened_plasma_energy_of_free_electrons_eV": 2.98, "least_unscreened_plasma_energy_over_polarisations_eV": 0.17, "polarisation_of_plasmon_and_onset": "in the direction in which the crystal conducts best", "lowest_plasmon_eV": 1.48, "interband_onset_eV": null, "width_of_clear_window_above_plasmon_eV": 1.13, "reflectance_percent": {"450 nm": 31, "550 nm": 18, "633 nm": 13, "650 nm": 12}, "permittivity_at_633_nm": {"ε1": 4.6, "ε2": 0.22}, "interband_ε2": {"0.5 eV": 1.8, "0.75 eV": 0.62, "1 eV": 0.38, "1.25 eV": 0.25, "1.5 eV": 0.11, "2 eV": 0.1, "3 eV": 8.5, "5 eV": 2.9}, "colour_CIELAB": {"L*": 49, "a*": 2, "b*": -21, "C*": 21}, "sunlight_absorbed_by_an_opaque_piece_percent": 67, "daylight_through_a_10_nm_film_percent": 90, "width_of_hyperbolic_range_eV": 1.13, "absorption_of_a_small_sphere_in_water_um2_per_um3": {"400 to 700 nm": 3.6, "700 to 1350 nm": 17}, "mean_interband_ε2_from_800_to_2500_nm": 0.48}, "structure": {"cell": {"a": 12.45, "b": 7.191, "c": 9.471, "beta": 130.22}, "sites": [["Sr", "2a", 0, 0, 0], ["Hf", "4h", 0, 0.2557, 0.5], ["Hf", "4i", 0.258, 0, 0.5123], ["S", "4i", 0.0138, 0, 0.6992], ["S", "4i", 0.4783, 0, 0.2893], ["S", "8j", 0.2317, 0.2469, 0.2925]], "relaxed_in": "r²SCAN+rVV10", "starting_structure": "a calculated one from the Alexandria database"}, "ground_state": {"method": "r²SCAN+rVV10", "program": "dft", "energy_above_hull_meV_per_atom": 24, "magnetic_order": "none"}, "notes_on_the_results": {"notes": ["The free electrons' plasma energy is 2.98 eV (3.7 along a, 3.6 along b and 0.2 perpendicular to the ab plane). The plasmon is given for light polarised in the direction in which the crystal conducts best. With the transitions between bands, the lowest plasmon lies at 1.48 eV, where that polarisation's ε₁ rises through zero and ε₂, with the free electrons' part, is 0.47.", "Up to 8 eV, the mean ε₂ of the transitions between bands has local peaks of 9.0 at 3.0 eV and 8.6 at 6.4 eV. For light polarised in the direction in which the crystal conducts best, the ε₂ of the transitions between bands is already over 1 at 0.3 eV, the lowest energy that is looked at, so no onset is given. But it falls under 1 higher up. Counting only energies below 5 eV, it stays there longest from 0.61 eV, and that stretch ends at 2.61 eV. It stays under 1 from the plasmon up to 2.61 eV, which is a clear window of 1.13 eV.", "At 633 nm, depending on the polarisation, the reflectance runs from 10 to 19%, a contrast of 8 points by the unrounded values.", "Between 0.5 and 5 eV, a small sphere of it in water absorbs with its most prominent peak at 1.23 eV, where its cross-section for each volume is 88 μm² per μm³ and ε is −3.4 + 0.96i for the polarisation that absorbs most. The sphere's plasmon needs ε₁ near −3.5 and a small ε₂.", "From 0.3 eV, the lowest energy that is looked at, to 1.43 eV the crystal is hyperbolic: ε₁ is negative for one polarisation and positive for another, and in both larger in size than ε₂. The loss matters least at 0.85 eV, where ε is −14 + 2.6i along a and 5.8 + 0.46i perpendicular to the ab plane. Its upper end is set by the negative ε₁, and just beyond it ε is −0.50 + 0.50i along b.", "The remaining notes are on the crystal's structure and ground state.", "Another structure of this formula, one built by analogy with a form of BaHf₄S₈, in space group R-3m, lies 15 meV per atom below the crystal."]}, "run_times": {"this_property": ["r²SCAN+rVV10 single point with independent-particle optics (13 atoms, 180 k-points, 198 bands, k·p interpolation between the k-points): 70 s on 16 vCPUs (AMD EPYC)."]}}